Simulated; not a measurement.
{"formula": "Sc5Sb3N", "space_group": "P6_3/mcm", "property": "Mössbauer parameters", "of": {"nucleus": "121Sb"}, "method": {"name": "r²SCAN", "program": "dft", "known_error": "In our tests its isomer shifts missed 16 measured ones by 0.5 mm/s on average, and its quadrupole couplings missed 83 measured ones of various elements, three of them Sb's, by 10% in the median."}, "notes": ["The parameters are for atoms at rest. Velocities are for the γ ray of 37.13 keV. The coupling is eQVzz, for the ground level's tabulated quadrupole moment Q of −543 mb (Stone, IAEA, INDC(NDS)-0833, 2021).", "The hyperfine field rests on the calculated magnetic order, leaves out its orbital and dipolar parts, and isn't given as a value. At Sb in Pd₂MnSb it was 15% too large (Phys. Rev. C 13, OSTI 7362589).", "The isomer shift is against InSb, from the density at the nucleus by a straight line that is fitted to the measured shifts of 16 sites. In our tests that line put InSb itself at +0.47 mm/s, and not at zero. How well it ranks similar crystals hasn't been tested.", "Spin–orbit coupling is left out, which can move the gradients at and beside Sb. In our tests it moved some heavy elements' by next to nothing, and Bi's in Bi₂Se₃ by over half.", "The gradients are those of the magnetic state, whose order, uneven filling of the orbitals or slight distortion can give a site a gradient or an asymmetry that the structure's symmetry forbids.", "Where the asymmetry is near 1, the signs and Vzz's axis say little."], "caution": "The crystal's structure or ground state is in some doubt; see the notes after the results.", "structure": {"cell": {"a": 8.375, "c": 5.917}, "sites": [["Sc", "4d", "1/3", "2/3", 0], ["Sc", "6g", 0.2098, 0, 0.25], ["Sb", "6g", 0.5995, 0, 0.25], ["N", "2b", 0, 0, 0]], "relaxed_in": "r²SCAN", "starting_structure": "a calculated one from the Alexandria database"}, "values": {"sites": {"Sb": {"isomer_shift_mm_per_s": 1.44, "quadrupole_coupling_mm_per_s": -4.79, "Vzz_1e21_V_per_m2": 10.9, "asymmetry": 0.85, "Vzz_axis": "along c", "contact_hyperfine_field_T": null}}}, "ground_state": {"method": "r²SCAN", "program": "dft", "energy_above_hull_meV_per_atom": 65, "magnetic_order": "ferromagnetic", "kind_of_order_is_decided_in_this_method": false}, "notes_on_the_results": {"notes": ["At Sb the calculation gives a contact hyperfine field of −6.8 T, counted as positive along the crystal's net spin moment.", "By Löwdin's projections, Sb's valence shell holds 1.56 s and 3.99 p electrons, of which the p orbital along the axis of Vzz holds 1.28 electrons, and the two across it 1.36 each on average. These counts move charge from anions to cations, so they compare only between sites with like neighbours, and to about 0.03 electron. In our tests an imbalance of under 0.2 electron followed the gradient poorly. In a few test crystals an s electron was worth about −19 mm/s of shift, and a p electron +1.", "The remaining notes are on the crystal's structure and ground state.", "The magnetic order is undecided, since the lowest states are too close to rank with confidence. DFT often gives a metal weak moments that the real one lacks, so this one's may not be real."]}, "run_times": {"this_property": ["r²SCAN single point with electric field gradients, 2 runs (18 atoms, spin-polarised): 42 s (324 k-points) and 46 s (704 k-points) on 16 vCPUs (AMD EPYC).", "r²SCAN single point (18 atoms, 324 k-points, spin-polarised): 57 s on 16 vCPUs (AMD EPYC).", "Together these used 39 vCPU-minutes."]}}